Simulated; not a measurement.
{"formula": "SnTa2O6", "space_group": "C2/m", "property": "Seebeck coefficient against doping and temperature", "of": {"carriers": "holes"}, "method": {"name": "Boltzmann equation at a constant relaxation time, on r²SCAN's bands with spin–orbit coupling", "program": "The DFT code and BoltzTraP2 26.3.1", "known_error": "In our only tests with gaps over 1 eV in r²SCAN, on three oxides and TiCoSb, whose gaps reach 2.2 eV, it fell short of all 14 measured coefficients, typically by a third."}, "notes": ["BoltzTraP2 interpolated the bands from 439 k-points that symmetry leaves distinct, and misses further points near the edges by about 1 meV.", "Each mass is that of one parabolic band with as many holes and the same conductivity or Seebeck coefficient.", "The values without an axis are for grains of all orientations side by side. In so low a symmetry the axes are the conductivity's principal ones, which are found anew at each doping and temperature.", "While one sign of carrier conducts, the coefficient depends on how the relaxation time changes with energy, and not on its length. The second set of values has scattering in proportion to the density of states, which in doped crystals missed measurements by more, nearly always falling short, and sometimes had the wrong sign.", "Doping only moves the Fermi level in the static crystal's bands, which is crude at 10²¹ per cm³. Phonon drag and polarons are left out, and whether the crystal can be so doped or so heated isn't calculated.", "The remaining notes are on the crystal's structure and ground state.", "The gap in r²SCAN is typically 20 to 30% too narrow, by our tests."], "caution": "Some of these results are doubtful; see the notes after them.", "structure": {"cell": {"a": 9.992, "b": 3.847, "c": 7.475, "beta": 114.89}, "sites": [["Sn", "2a", 0, 0, 0], ["Ta", "4i", 0.1765, 0, 0.6187], ["O", "4i", 0.0126, 0, 0.6768], ["O", "4i", 0.3002, 0, 0.4361], ["O", "4i", 0.3273, 0, 0.8654]], "relaxed_in": "r²SCAN", "starting_structure": "a calculated one from the Open Quantum Materials Database"}, "values": {"net_doping_per_cm3": [1e+18, 1e+19, 1e+20, 1e+21], "seebeck_coefficient_microvolt_per_K": {"300 K": [661, 463, 269, 101], "600 K": [743, 545, 348, 158], "900 K": [781, 583, 385, 189]}, "seebeck_coefficient_with_scattering_by_density_of_states_microvolt_per_K": {"300 K": [600, 402, 215, 77], "600 K": [705, 507, 312, 138], "900 K": [764, 566, 369, 185]}, "seebeck_coefficient_by_axis_microvolt_per_K": {"best conducting": {"300 K": [658, 460, 267, 98], "600 K": [736, 538, 340, 148], "900 K": [771, 573, 375, 178]}, "second": {"300 K": [671, 473, 279, 106], "600 K": [757, 558, 361, 172], "900 K": [797, 598, 400, 204]}, "third": {"300 K": [652, 455, 262, 106], "600 K": [746, 548, 351, 164], "900 K": [787, 589, 391, 195]}}, "conductivity_over_relaxation_time_1e18_per_ohm_m_s": {"300 K": [0.015, 0.15, 1.5, 14], "600 K": [0.014, 0.14, 1.4, 13], "900 K": [0.013, 0.13, 1.3, 12]}, "conductivity_over_relaxation_time_by_axis_1e18_per_ohm_m_s": {"best conducting": {"300 K": [0.027, 0.26, 2.6, 24], "600 K": [0.023, 0.23, 2.3, 21], "900 K": [0.021, 0.21, 2.1, 19]}, "second": {"300 K": [0.012, 0.12, 1.2, 12], "600 K": [0.012, 0.12, 1.2, 12], "900 K": [0.012, 0.12, 1.2, 11]}, "third": {"300 K": [0.0068, 0.068, 0.67, 5.9], "600 K": [0.0061, 0.061, 0.61, 5.8], "900 K": [0.0058, 0.058, 0.58, 5.6]}}, "fermi_level_below_the_valence_band_top_eV": {"300 K": [-0.13, -0.07, -0.01, 0.09], "600 K": [-0.32, -0.2, -0.08, 0.07], "900 K": [-0.53, -0.35, -0.17, 0.03]}, "conductivity_mass_in_electron_masses": {"300 K": [1.9, 1.9, 1.9, 2.0], "600 K": [2.1, 2.1, 2.1, 2.2], "900 K": [2.2, 2.2, 2.2, 2.3]}, "seebeck_mass_in_electron_masses": {"300 K": [3.7, 3.7, 3.7, 3.7], "600 K": [3.5, 3.5, 3.5, 3.3], "900 K": [3.1, 3.1, 3.1, 2.9]}, "highest_power_factor_over_relaxation_time_1e10_W_per_m_K2_s": {"300 K": 15, "600 K": 32, "900 K": 43}, "doping_at_that_power_factor_per_cm3": {"300 K": 5e+20, "600 K": 9e+20, "900 K": 1e+21}, "seebeck_coefficient_at_that_power_factor_microvolt_per_K": {"300 K": 144, "600 K": 167, "900 K": 189}, "gap_of_these_bands_eV": 2.47}, "ground_state": {"method": "r²SCAN", "program": "dft", "energy_above_hull_meV_per_atom": 108, "magnetic_order": "none"}, "notes_on_the_results": {"notes": ["The bands have a gap of 2.47 eV, against a gap of 2.50 eV without spin–orbit coupling.", "Within 0.3 eV of their top, the valence bands have maxima at a point near k = (0, 0.39, 0.5) (2 valleys). Here k is in the reciprocal axes of the conventional cell. Valleys with a barrier of under 15 meV between them count as one.", "The highest power factor is sought among the dopings of 10¹⁷ to 10²¹ per cm³ that give the coefficient the carriers' own sign, and leave the Fermi level within 0.5 eV of the gap. At 900 K it is still rising at one of those limits.", "The remaining notes are on the crystal's structure and ground state.", "The crystal lies 108 meV per atom above another structure of this formula, one from the Materials Project in space group C2/c."]}, "run_times": {"this_property": ["r²SCAN+SOC single point with band energies, 3 runs (9 atoms, 72 k-points): from 8 s (bands at 85 k-points) to 16 s (bands at 304 k-points) on 16 vCPUs, summing to 35 s.", "BoltzTraP2, band interpolation and Boltzmann transport (9 atoms, 5 bands, 439 irreducible k-points): 9 s on 4 vCPUs (AMD EPYC).", "BoltzTraP2, band interpolation and search for valleys (9 atoms, 5 bands, 439 irreducible k-points): 4 s on 4 vCPUs (AMD EPYC).", "Together these used 10 vCPU-minutes."]}}